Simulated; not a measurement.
{"material": "Cr(110) on Mo-ended SrMoO₃(001) (cubic perovskite structure)", "family": "metal films on metallic oxides", "design": {"metal": "Cr(110)", "substrate": "SrMoO3(001):Mo"}, "interface": "Cr(110) on Mo-ended SrMoO₃(001) (cubic perovskite structure)", "metal_structure": "bcc", "model": "A clean film on a clean face, at 0 K. It is strained to a common cell with at least six of its atoms to a layer, and never to a smaller one or a multiple of that, even where the two lattices match, so it usually meets the face at many different sites. The work of adhesion is the work to part them, or twice the metal's surface energy if that is less. The contact angle follows from it by the Young–Dupré equation.", "method": "r²SCAN+rVV10 with PAW at 450 eV, in our DFT code. The learned potential PET-MAD searched for the face's reconstruction and the film's placing, and DFT relaxed the lowest that it found, with the ceramic's lower half held and the film's outer layers rigid. There is no dipole correction. Each material's crystal and surface energy, and an insulator's band edges, were calculated once beforehand, and aren't among this design's timed runs.", "check_against_measurements": {"summary": "No measurement of wetting was found for these crystals, so the values are unchecked. On insulating oxides and halides, the same method's changes were 0.73 J/m² off, against 0.84 for predicting none.", "properties": {}}, "known_limit": "There is no Hubbard U, and no spin unless the metal is a magnet, so the oxide's metal ions at the cut face may be poorly described.", "warnings": ["This face's ending names its highest atoms, or an ionic crystal's highest cation, which needn't make up its whole outer plane.", "This method makes chromium far too magnetic, with 2.4 to 2.8 μB inside test films and a lattice constant of 2.945 Å in our DFT code, and 2.7 μB and 2.950 Å for the crystal in VASP, against a measured 0.62 μB and 2.884 Å (as quoted by Harris-Lee et al. 2021, arXiv:2103.02532). Held nonmagnetic, in cells of other strains, its surface energy was a quarter higher, and its work to part about 0.1 J/m² higher on three oxides and 1.0 higher on one nitride. So its values needn't be real chromium's.", "The pair was screened for reactions by a potential with no spin, which can miss this metal's."], "caution": "Some of these results are doubtful; see the notes after them.", "work_of_adhesion_J_per_m2": 2.66, "work_to_part_J_per_m2": 2.66, "work_to_part_before_sides_relax_J_per_m2": 3.82, "work_to_part_by_PET_MAD_J_per_m2": 2.98, "given_back_as_sides_relax_J_per_m2": {"film": 0.4, "ceramic": 0.77}, "contact_angle_degrees": 99, "metal_surface_energy_J_per_m2": 3.13, "ceramic_surface_energy_mean_of_both_faces_J_per_m2": 1.56, "first_layer_above_highest_ceramic_atom_angstrom": 1.48, "first_layer_to_nearest_ceramic_atom": {"Cr–Sr": {"least_angstrom": 4.16, "mean_angstrom": 4.37, "film_atoms": 8, "film_atoms_near_the_least": 6, "near_means_within_angstrom": 0.35}, "Cr–O": {"least_angstrom": 2.05, "mean_angstrom": 2.12, "film_atoms": 8, "film_atoms_near_the_least": 8, "near_means_within_angstrom": 0.35}, "Cr–Mo": {"least_angstrom": 2.37, "mean_angstrom": 2.56, "film_atoms": 8, "film_atoms_near_the_least": 6, "near_means_within_angstrom": 0.35}}, "in_the_top_angstrom_of_a_cell_of_the_bare_face": "2 O and 1 Mo", "area_angstrom2": 47.1, "film_principal_strains": [0.0087, -0.049], "angle_as_laid_between_film_shortest_in_plane_bond_and_face_shortest_repeat_degrees": 11.3, "k_mesh": [5, 3, 1], "crystals": ["SrMoO₃ is indexed in Pm-3m, with a = 3.961 Å, as DFT relaxed it. It started from the Materials Project's entry mp-18747, which PET-MAD relaxed first."], "structure_relaxed_by_PET_MAD": {"cell_angstrom": [[3.961, 3.961, 0.0], [-7.922, 3.961, 0.0], [0.0, 0.0, 29.053]], "elements": ["Sr", "Sr", "Sr", "O", "O", "O", "Mo", "Mo", "Mo", "O", "O", "O", "O", "O", "O", "Sr", "Sr", "Sr", "O", "O", "O", "Mo", "Mo", "Mo", "O", "O", "O", "O", "O", "O", "Sr", "Sr", "Sr", "O", "O", "O", "Mo", "Mo", "Mo", "O", "O", "O", "O", "O", "O", "Cr", "Cr", "Cr", "Cr", "Cr", "Cr", "Cr", "Cr", "Cr", "Cr", "Cr", "Cr", "Cr", "Cr", "Cr", "Cr", "Cr", "Cr", "Cr", "Cr", "Cr", "Cr", "Cr", "Cr", "Cr", "Cr", "Cr", "Cr", "Cr", "Cr", "Cr", "Cr"], "positions_angstrom": [[-1.969, 5.946, 5.728], [-5.93, 5.946, 5.728], [-1.969, 1.985, 5.728], [-3.965, 3.96, 5.5], [3.957, 3.96, 5.5], [-0.004, 3.96, 5.5], [-3.962, 3.962, 7.504], [-0.0, 0.001, 7.504], [-0.0, 3.962, 7.504], [-1.981, 3.962, 7.519], [-5.942, 3.962, 7.519], [1.98, 3.962, 7.519], [-3.961, 5.942, 7.52], [0.0, 1.981, 7.52], [-3.961, 1.981, 7.52], [-1.98, 5.941, 9.514], [1.98, 1.98, 9.514], [-1.98, 1.98, 9.514], [-3.961, 3.961, 9.514], [0.0, 0.0, 9.514], [-0.0, 3.961, 9.514], [-3.96, 3.961, 11.484], [-0.02, 0.008, 11.493], [0.022, 3.951, 11.495], [-1.968, 3.952, 11.502], [-5.95, 3.972, 11.499], [1.983, 3.961, 11.434], [-3.954, 5.945, 11.487], [0.003, 1.979, 11.465], [-3.957, 1.975, 11.49], [-1.979, 5.942, 13.418], [-5.987, 5.916, 13.559], [-1.934, 1.992, 13.558], [-3.965, 3.964, 13.428], [-8.076, 4.038, 13.514], [0.167, 3.88, 13.516], [-3.956, 3.964, 15.556], [-7.852, 3.881, 15.68], [-0.059, 4.05, 15.678], [-2.007, 4.332, 15.303], [-5.908, 3.58, 15.307], [1.987, 3.977, 16.08], [-4.305, 5.918, 15.424], [0.016, 1.982, 15.714], [-3.62, 2.007, 15.42], [2.782, 6.272, 17.549], [-0.281, 9.307, 17.499], [4.807, 8.168, 17.786], [-2.171, 7.324, 17.369], [3.116, 3.713, 17.784], [0.279, 6.535, 17.498], [5.142, 5.606, 17.552], [2.178, 8.515, 17.372], [4.25, 4.68, 19.485], [1.192, 7.682, 19.448], [6.19, 6.642, 19.574], [-0.775, 5.687, 19.469], [1.732, 5.23, 19.576], [-1.193, 8.151, 19.448], [3.672, 7.191, 19.484], [0.774, 10.148, 19.47], [2.721, 6.181, 21.47], [-0.25, 9.152, 21.47], [4.702, 8.162, 21.47], [-2.23, 7.171, 21.47], [3.216, 3.706, 21.47], [0.246, 6.676, 21.47], [5.197, 5.686, 21.47], [2.226, 8.657, 21.47], [4.207, 4.696, 23.553], [1.236, 7.666, 23.553], [6.187, 6.676, 23.553], [-0.745, 5.686, 23.553], [1.731, 5.191, 23.553], [-1.24, 8.162, 23.553], [3.712, 7.171, 23.553], [0.741, 10.142, 23.553]]}, "structure_relaxed_by_DFT": {"cell_angstrom": [[3.961, 3.961, 0.0], [-7.922, 3.961, 0.0], [0.0, 0.0, 29.053]], "elements": ["Sr", "Sr", "Sr", "O", "O", "O", "Mo", "Mo", "Mo", "O", "O", "O", "O", "O", "O", "Sr", "Sr", "Sr", "O", "O", "O", "Mo", "Mo", "Mo", "O", "O", "O", "O", "O", "O", "Sr", "Sr", "Sr", "O", "O", "O", "Mo", "Mo", "Mo", "O", "O", "O", "O", "O", "O", "Cr", "Cr", "Cr", "Cr", "Cr", "Cr", "Cr", "Cr", "Cr", "Cr", "Cr", "Cr", "Cr", "Cr", "Cr", "Cr", "Cr", "Cr", "Cr", "Cr", "Cr", "Cr", "Cr", "Cr", "Cr", "Cr", "Cr", "Cr", "Cr", "Cr", "Cr", "Cr"], "positions_angstrom": [[-1.969, 5.946, 5.728], [-5.93, 5.946, 5.728], [-1.969, 1.985, 5.728], [-3.965, 3.96, 5.5], [3.957, 3.96, 5.5], [-0.004, 3.96, 5.5], [-3.962, 3.962, 7.504], [-0.0, 0.001, 7.504], [-0.0, 3.962, 7.504], [-1.981, 3.962, 7.519], [-5.942, 3.962, 7.519], [1.98, 3.962, 7.519], [-3.961, 5.942, 7.52], [0.0, 1.981, 7.52], [-3.961, 1.981, 7.52], [-1.98, 5.941, 9.514], [1.98, 1.98, 9.514], [-1.98, 1.98, 9.514], [-3.961, 3.961, 9.514], [0.0, 0.0, 9.514], [0.0, 3.961, 9.514], [-3.963, 3.963, 11.489], [-0.018, 0.004, 11.502], [0.019, 3.953, 11.502], [-1.979, 3.955, 11.519], [-5.959, 3.969, 11.515], [1.996, 3.956, 11.418], [-3.96, 5.945, 11.497], [0.005, 1.964, 11.476], [-3.966, 1.993, 11.493], [-1.977, 5.94, 13.427], [-5.993, 5.929, 13.534], [-1.933, 1.988, 13.526], [-3.972, 3.962, 13.434], [-8.094, 4.034, 13.514], [0.183, 3.884, 13.522], [-3.958, 3.959, 15.505], [-7.892, 3.879, 15.692], [-0.028, 4.038, 15.687], [-1.989, 4.303, 15.332], [-5.932, 3.61, 15.338], [1.981, 3.963, 16.094], [-4.275, 5.913, 15.424], [0.004, 1.977, 15.754], [-3.648, 2.006, 15.425], [2.772, 6.21, 17.631], [-0.278, 9.409, 17.426], [4.817, 8.147, 17.88], [-2.111, 7.286, 17.362], [3.104, 3.732, 17.881], [0.278, 6.431, 17.428], [5.149, 5.668, 17.632], [2.112, 8.552, 17.36], [4.231, 4.687, 19.729], [1.206, 7.674, 19.619], [6.203, 6.65, 19.781], [-0.774, 5.692, 19.645], [1.718, 5.228, 19.78], [-1.206, 8.166, 19.62], [3.69, 7.19, 19.728], [0.774, 10.148, 19.645], [2.723, 6.187, 21.789], [-0.248, 9.158, 21.789], [4.703, 8.167, 21.789], [-2.228, 7.177, 21.789], [3.218, 3.711, 21.789], [0.247, 6.682, 21.789], [5.198, 5.692, 21.789], [2.228, 8.662, 21.789], [4.208, 4.701, 23.872], [1.238, 7.672, 23.872], [6.189, 6.682, 23.872], [-0.743, 5.692, 23.872], [1.733, 5.196, 23.872], [-1.238, 8.167, 23.872], [3.713, 7.177, 23.872], [0.742, 10.148, 23.872]]}, "notes_on_the_results": {"warnings": ["Some of the ceramic's atoms have moments in the joined cell, so its bare slab was relaxed with spin too, from those moments. That lowered it by 0.21 J/m², with moments that ended at up to 0.83 μB. The work to part allows for this, though only roughly, since the two cells' moments needn't be arranged alike. The ceramic's surface energy doesn't.", "The ceramic's top, from which the height is taken, is at its highest O, and 0.65 Å above the bare face's. Of the atoms in its outer 1 Å, 2 of 6 O have risen by 0.32 to 0.66 Å, 3 of 3 Mo have risen by 0.12 to 0.31 Å and 1 of 6 O has sunk by 0.10 Å. The rest have kept their heights within 0.1 Å."]}, "run_times": ["search of a film's placings with PET-MAD (77 atoms): 59 s on 16 vCPUs (AMD EPYC).", "r²SCAN+rVV10 relaxation of a slab in our DFT code, 7 runs (32 to 77 atoms): 100 to 1,138 s each on 16 vCPUs (AMD EPYC, Intel Xeon)."]}